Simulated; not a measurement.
{"formula": "Ca2PdGa", "space_group": "R3m", "property": "vacancy", "of": {"defect": "Pd vacancy", "charge": 0}, "method": {"name": "r²SCAN+rVV10 supercell, relaxed in a fixed cell", "program": "dft", "known_error": "In 25 pure metals the vacancy's energy was 0.3 eV from the measured one on average and up to 1.1 eV off; no alloy or metallic compound was checked, and of magnetic compounds only two oxides, whose O vacancies were 0.3 and 0.9 eV too high."}, "notes": ["It is in a supercell of 48 atoms that repeats every 11.4 Å.", "In the compound the chemical potential of Pd is at most its element's, and wherever it is lower, the vacancy costs less by as much."], "caution": "Some of these results are doubtful; see the notes after them.", "values": {"formation_energy_with_its_atom_put_in_its_element_eV": 1.93, "the_same_with_no_atom_moved_eV": 1.96, "element_as": "fcc Pd (space group Fm-3m, ferromagnetic in r²SCAN+rVV10, unlike the real metal; the moments lower that metal by about 10 meV per Pd atom)", "change_of_net_moment_muB": null}, "structure": {"cell": {"a": 4.337, "c": 21.114}, "sites": [["Ca", "3a", 0, 0, 0], ["Ca", "3a", 0, 0, 0.174], ["Pd", "3a", 0, 0, 0.4195], ["Ga", "3a", 0, 0, 0.7541]], "relaxed_in": "r²SCAN+rVV10", "starting_structure": "a calculated one from the Alexandria database"}, "ground_state": {"method": "r²SCAN+rVV10", "program": "dft", "energy_above_hull_meV_per_atom": 103, "magnetic_order": "none"}, "notes_on_the_results": {"notes": ["Relaxing moves the nearest atoms: 3 Ga by 0.02 Å inwards on average.", "A learned potential (PET-OMat) gave DFT its first guess, and found no other low minimum by pushing the atoms around this vacancy.", "It came out with a moment of 0.3 μB, which isn't settled, since r²SCAN gives false moments to some non-magnetic metals."]}, "run_times": {"this_property": ["The learned potential PET-OMat, relaxations of a supercell with a vacancy (47 atoms, 1 defect position): 28 s on 16 vCPUs (Intel Xeon).", "r²SCAN+rVV10 relaxation in a fixed cell, 3 runs (16 k-points): from 39 s (48 atoms, 4 steps) to 4.6 min (47 atoms, spin-polarised, 3 steps) on 16 vCPUs, summing to 6.7 min.", "r²SCAN+rVV10 single point, 5 runs: from 2.3 min (47 atoms, 16 k-points, spin-polarised) to 8.1 min (47 atoms, 100 k-points, spin-polarised) on 16 vCPUs, summing to 23 min.", "r²SCAN+rVV10 single point, 2 runs (4 atoms): 13 s (192 k-points) and 54 s (1,200 k-points) on 4 vCPUs (Intel Xeon).", "Together these used 8.2 vCPU-hours.", "Its runs, timed or not, include those on the perfect crystal, but not any shared ones behind its element's energy."]}}